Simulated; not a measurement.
{"formula": "Ba3Zn5In2O11", "space_group": "F-43m", "property": "elastic stiffness", "method": {"name": "r²SCAN, from the stresses under strains of about 1% with the atoms relaxed, at 0 K", "program": "dft", "known_error": "In our tests of r²SCAN on semiconductors and insulators without moments, the bulk modulus was typically 6% from the measured one (167 crystals), and the shear modulus 4%, mostly too high (57)."}, "notes": ["The constants are the independent ones, in Voigt's notation.", "The first three moduli are a polycrystal's, as Hill's means of Reuss's and Voigt's bounds, and they give the sound speeds and the Debye temperature. The hydrostatic bulk modulus is a single crystal's, in the limit of zero pressure. The minimum conductivity is Cahill's estimate of what vibrations alone would carry in the same solid fully disordered, at high temperature, and isn't the crystal's.", "An elastically stable crystal can still have unstable vibrations.", "The remaining notes are on the crystal's structure and ground state.", "The gap of an oxide of Zn, Cd, In or tetravalent Sn in r²SCAN is often half the real one."], "structure": {"cell": {"a": 13.357}, "sites": [["Ba", "24f", 0.2061, 0, 0], ["Zn", "16e", 0.4169, 0.4169, 0.4169], ["Zn", "24g", 0.0818, 0.25, 0.25], ["In", "16e", 0.6651, 0.6651, 0.6651], ["O", "4a", 0, 0, 0], ["O", "4b", 0.5, 0.5, 0.5], ["O", "16e", 0.1584, 0.1584, 0.1584], ["O", "16e", 0.8315, 0.8315, 0.8315], ["O", "48h", 0.1656, 0.1656, 0.5024]], "relaxed_in": "r²SCAN", "starting_structure": "a measured one from the Crystallography Open Database"}, "values": {"bulk_modulus_GPa": 113, "shear_modulus_GPa": 47.2, "young_modulus_GPa": 124, "poisson_ratio": 0.32, "elastically_stable": true, "elastic_constants_GPa": {"C11": 157, "C12": 90.4, "C44": 59.4}, "density_g_per_cm3": 6.38, "hydrostatic_bulk_modulus_GPa": 113, "bulk_modulus_bounds_GPa": [113, 113], "shear_modulus_bounds_GPa": [45.3, 49.0], "universal_anisotropy_index": 0.41, "bulk_over_shear_modulus": 2.39, "young_moduli_along_x_y_z_GPa": [91.2, 91.2, 91.2], "linear_compressibilities_along_x_y_z_per_TPa": [2.96, 2.96, 2.96], "longitudinal_sound_speed_km_per_s": 5.25, "transverse_sound_speed_km_per_s": 2.72, "mean_sound_speed_km_per_s": 3.04, "debye_temperature_K": 374, "minimum_lattice_thermal_conductivity_W_per_m_K": 1.0}, "ground_state": {"method": "r²SCAN", "program": "dft", "energy_above_hull_meV_per_atom": 0, "magnetic_order": "none"}, "run_times": {"this_property": ["r²SCAN relaxation in a fixed cell for the elastic constants, 2 runs (42 atoms, 3×3×3 k-mesh): 39 s (4 steps) and 45 s (5 steps) on 16 vCPUs (AMD EPYC)."]}}